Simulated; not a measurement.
{"formula": "NaLaMgTeO6", "space_group": "P2_1/m", "property": "relaxed structure and formation energy", "method": {"name": "r²SCAN", "program": "dft", "known_error": "On oxides and halides in our tests, it missed measured formation enthalpies by 0.07 eV per atom and volumes by 1% on average. Its competing phases and elements may have used any of our builds. Put on one zero, their energies agreed within 0.13 meV per atom in nine of ten, but about one magnetic run in fifty ended in another state."}, "notes": ["The values with spin–orbit coupling rest on a further run, with no atom moved. All the others leave it out.", "The hull is built from a list of measured and predicted phases of these elements, in the same method. Most of those were relaxed by a learned potential and then loosely by DFT, which in a few left the potential's cell as it was.", "A label such as O1 counts that element's sites, in the structure's order.", "The gap in r²SCAN is typically 20 to 30% too narrow, by our tests."], "caution": "Some of these results are doubtful; see the notes after them.", "values": {"formation_energy_eV_per_atom": -2.415, "energy_above_hull_meV_per_atom": 0, "cohesive_energy_eV_per_atom": 5.02, "band_gap_eV": 3.65, "gap_is_direct": false, "least_direct_gap_eV": 3.67, "density_g_per_cm3": 5.61, "volume_Å3_per_atom": 12.13, "magnetic_order": "none", "formation_energy_with_spin_orbit_eV_per_atom": -2.408, "band_gap_with_spin_orbit_eV": 3.66, "least_direct_gap_with_spin_orbit_eV": 3.68, "dimensions_of_bonding": 3, "is_polar": false, "nearest_neighbours_Å": {"Te–O": 1.86, "Mg–O": 1.98, "Na–O": 2.41, "La–O": 2.44}, "neighbours": {"Na": "12 O at 2.41 to 3.16 Å [distorted NaO₁₂ cuboctahedron]", "La": "11 O at 2.44 to 2.89 Å [1 more O at 3.13 Å]", "Mg": "6 O at 1.98 to 2.19 Å [MgO₆ octahedron, uneven bonds, angles 82 to 100°]", "Te": "6 O at 1.86 to 1.99 Å [TeO₆ octahedron, angles 84 to 97°]", "O1": "1 Te at 1.86 Å, 1 Mg at 1.98 Å and 3 Na (1 at 2.41 and 2 at 2.82 Å)", "O2": "1 Te at 1.99 Å, 1 Mg at 2.19 Å and 3 La (1 at 2.44 and 2 at 2.79 Å)", "O3": "1 Te at 1.90 Å, 1 Mg at 2.06 Å, 2 Na at 2.61 and 2.69 Å and 2 La at 2.83 and 2.89 Å", "O4": "1 Te at 1.94 Å, 1 Mg at 2.08 Å, 2 La at 2.53 and 2.54 Å and 2 Na at 3.09 and 3.11 Å"}, "shortest_distances_of_other_pairs_Å": {"Na–Mg": 3.26, "Na–Te": 3.35, "La–Mg": 3.48, "Na–Na": 3.82, "La–La": 3.89, "Na–La": 3.92}, "lowest_mixture_of_other_formulas": [{"formula": "Na2Mg2TeO6", "space_group": "C2/m", "share_of_atoms": 0.55, "formation_energy_eV_per_atom": -2.122, "structure_is_from": "OQMD"}, {"formula": "La2TeO6", "space_group": "P2_12_12_1", "share_of_atoms": 0.45, "formation_energy_eV_per_atom": -2.741, "structure_is_from": "the Materials Project"}], "energy_above_that_mixture_meV_per_atom": -14}, "structure": {"cell": {"a": 5.569, "b": 5.542, "c": 7.86, "beta": 90.29}, "sites": [["Na", "2e", 0.2364, 0.25, 0.4993], ["La", "2e", 0.2451, 0.25, 0.0012], ["Mg", "2e", 0.7484, 0.25, 0.2682], ["Te", "2e", 0.7445, 0.25, 0.7434], ["O", "2e", 0.6695, 0.25, 0.5132], ["O", "2e", 0.8069, 0.25, 0.9931], ["O", "4f", 0.0162, 0.5051, 0.2662], ["O", "4f", 0.4951, 0.509, 0.2008]], "relaxed_in": "r²SCAN", "before_relaxation": {"source": "a calculated one from the Materials Project", "space_group": "P2_1/m", "cell": {"a": 5.626, "b": 5.6, "c": 7.946, "beta": 90.26}, "sites": [["Na", "2e", 0.2346, 0.25, 0.4992], ["La", "2e", 0.2454, 0.25, 0.0018], ["Mg", "2e", 0.7481, 0.25, 0.2686], ["Te", "2e", 0.7444, 0.25, 0.7442], ["O", "2e", 0.6648, 0.25, 0.5138], ["O", "2e", 0.8124, 0.25, 0.9935], ["O", "4f", 0.0168, 0.5039, 0.2676], ["O", "4f", 0.4959, 0.5088, 0.1968]]}}, "notes_on_the_results": {"notes": ["A learned potential took the relaxation's first steps, and DFT finished it. Its relaxation looked for no distortion of lower symmetry, except any that an order of spins or orbitals brings. A separate calculation of its harmonic phonons, in the same method, gave an imaginary mode. That may mean that the crystal would distort at 0 K. These values are for the structure as given.", "Through its 12 O, Na shares faces with 4 Na, 2 La, 4 Mg and 4 Te, and corners with 4 Na and 8 La. Through its 11 O, La shares faces with 2 Na, 2 La, 3 Mg and 3 Te, edges with 2 La, 1 Mg and 1 Te, and corners with 8 Na and 2 La. Through its 6 O, Mg shares faces with 4 Na and 3 La, an edge with 1 La, and corners with 6 Te. Through its 6 O, Te shares faces with 4 Na and 3 La, an edge with 1 La, and corners with 6 Mg.", "The formation energy is relative to bcc Na, double hcp La, hcp Mg, trigonal Te and O₂ molecules.", "Another structure of this formula, one from the Materials Project in space group Cm, lies 12 meV per atom above the crystal.", "The relaxed crystal is itself among the listed phases, one from the Materials Project, and the Materials Project or the COD lists a sample in its space group.", "No moments survive from a start with parallel spins.", "The band gap is indirect, from the zone-boundary point k = (0, 0, 0.5) to Γ. The least direct gap lies at Γ. Here k is in the reciprocal axes of the conventional cell."]}, "run_times": {"relaxation_and_ground_state": ["r²SCAN single point, 2 runs (20 atoms): 9 s (24 k-points) and 16 s (36 k-points, spin-polarised) on 4 vCPUs (AMD EPYC).", "r²SCAN single point (20 atoms, 150 k-points): 12 s on 16 vCPUs (AMD EPYC).", "r²SCAN relaxation (20 atoms, 36 k-points, 5 steps): 7 s on 16 vCPUs (AMD EPYC).", "r²SCAN single point with band energies, 2 runs (20 atoms, 36 k-points): 5 s (bands at 35 k-points) and 11 s (bands at 96 k-points) on 16 vCPUs (AMD EPYC).", "r²SCAN+SOC single point with band energies (20 atoms, 24 k-points, bands at 14 k-points): 13 s on 16 vCPUs (AMD EPYC).", "Together these used 14 vCPU-minutes."]}}